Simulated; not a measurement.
{"material": "amorphous SiO₂/largely crystalline HfO₂ with an oxide layer of 50% Eu and 50% Lu, at 10.9×10¹⁴ cations/cm²", "family": "thinner and thicker dipole layers between amorphous silica and largely crystalline hafnia", "design": {"dopant": "Eu", "codopant": "Lu", "share": 50, "cations": 12}, "added_cations_1e14_per_cm2": {"Eu": 5.44, "Lu": 5.44}, "method": "Learned potentials made this structure. NEP89 quenched the two films, and PET-MAD relaxed them, and then, with every mass set to 25 u, melted the middle of the stack at 5000 K, held it at 3200 K for 4.5 ps, cooled it to 1400 K in 9 ps and then to 100 K, and relaxed it. r²SCAN in VASP at 420 eV (PAW, Γ point, dipole correction) then relaxed it for up to 12 steps, towards 0.12 eV/Å. Atoms tagged 0 stayed where the potentials put them, and those tagged 2 moved as one body. A threshold shift is the vacuum step of a blank, which is the same stack with a layer of HfO₂, less this stack's. The learned potential is poor for open 4f shells, so it melted Y in place of Eu, and only the DFT relaxation tells the two apart. There Eu is trivalent, with its 4f electrons held in the core, so their levels are left out of the gap. Our DFT code has no PAW file of Eu, Gd or Yb with 4f in the core, so VASP calculated these cells. The undoped ones are our DFT code's. The blank's layer has as many cations as this one. What HSE06 adds to the blank is taken from a blank with eight. No cell was tested for whether bonds still join the silica to the hafnia.", "check_against_measurements": "At this dose the method failed its check. With La, Al and Y, mean shifts from the blank were 0.37 V off, where predicting no shift gives 0.29, though the three came out in the measured order. From the stack with no layer, which wasn't the check's zero, they were 0.20 V off. The measured values were interpolated or scaled from other doses, and the other elements and quantities are unchecked at this one. No measured shift was compared for Eu. No measured shift was compared for Lu.", "limits": "There is no silicon channel, gate metal or fixed charge, and the layer was put at the interface by hand. The potentials have no explicit long-range electrostatics. PET-MAD's energies favour large dipoles more than r²SCAN's do, so it probably exaggerates differences between layers. The slab's free faces can set its gap. The melt's height is fixed by an assumed volume for each oxide, which the added thickness mostly repeats.", "note": "This is one small glass. Its step scatters from glass to glass by 0.6 to 1.2 V, depending on the layer, so only the mean of many is a prediction. A state's shares are of its weight inside VASP's PAW spheres, and another division would give other shares.", "zero_of_the_shifts": "The blank only adds HfO₂ to HfO₂, which should shift nothing, yet its vacuum step lies 0.41 ± 0.05 V from that of the stack with no layer, for an unknown cause. So the zero of these shifts is unsure by about that much, and those from the blank were mostly more negative than the measured ones.", "threshold_shift_of_all_cells_V": {"mean": -0.545, "standard_error": 0.083, "cells": 128, "mean_from_the_stack_with_no_layer": -0.135}, "r2SCAN": {"vacuum_step_hafnia_less_silica_eV": -0.429, "slab_gap_eV": 4.366, "highest_filled_state_shares": {"O": 0.88, "Si": 0.0, "Hf": 0.04, "Lu": 0.03, "Eu": 0.05}, "lowest_empty_state_shares": {"O": 0.27, "Si": 0.08, "Hf": 0.07, "Lu": 0.07, "Eu": 0.51}, "threshold_shift_V": -1.658, "largest_force_left_eV_per_angstrom": 0.289, "dopants": {"Eu": {"effective_coordination_number": 5.17, "oxygen_bond_angstrom": 2.271, "share_of_its_oxygens_on_Si": 0.57, "share_of_its_oxygens_on_Hf": 0.4}, "Lu": {"effective_coordination_number": 5.75, "oxygen_bond_angstrom": 2.206, "share_of_its_oxygens_on_Si": 0.21, "share_of_its_oxygens_on_Hf": 0.68}}, "Si_O_Si_bridges": 40, "oxygens_on_one_Si": 16, "O_O_bonds": 0}, "structure_from_the_learned_potentials": {"cell_angstrom": [10.5, 10.5, 30.0], "elements": "O O Si O Si O O O O O Si Si O O O O O O O Si O O Si O O O O O Si O O O O Si O Si O Si O O Si O O O Si O O O Si O Si Si Si Si Si O O O O O O O O O Si Si Si Si O Si O Si O O O Hf O O O O O O O Hf Hf O O O O O Hf Hf O O O O O O Hf Hf O O Hf O Hf O O Hf Hf O Hf Hf O O Hf O Hf O O Hf O O O O O O Hf O Hf O O Hf O O O Hf O Hf Hf O O Hf Hf O O O O Lu O O O Lu O Eu Eu O O O Eu O Lu O Lu Eu Eu O O O Eu O O O Lu Lu", "tags": "111011001000011111000100110010101011101010011011010000000011000001111111212212121112222111212211112111111221122112221222212122221122111211222112111111111111111111111111111111", "positions_angstrom": [[9.29, 9.246, 15.168], [10.294, 3.834, 9.072], [2.228, 0.469, 9.293], [2.556, 7.418, 8.523], [4.062, 1.613, 15.892], [7.466, 7.568, 14.083], [2.048, 0.667, 7.696], [3.734, 3.728, 5.762], [1.45, 9.619, 9.635], [0.396, 8.59, 7.478], [4.088, 7.032, 8.172], [5.14, 9.681, 6.643], [4.251, 5.845, 7.085], [7.467, 1.449, 13.242], [3.752, 0.137, 9.905], [6.319, 6.37, 11.516], [0.366, 7.479, 10.033], [0.28, 3.48, 11.567], [7.866, 5.01, 7.373], [4.957, 4.532, 6.447], [5.914, 10.472, 7.845], [8.232, 10.471, 9.114], [1.022, 4.642, 8.336], [4.654, 8.32, 7.383], [6.777, 1.654, 10.602], [6.133, 9.167, 9.989], [7.579, 8.41, 7.674], [7.849, 2.363, 8.113], [2.052, 2.176, 13.694], [9.134, 9.117, 5.601], [2.246, 5.772, 19.361], [1.551, 3.405, 7.424], [7.209, 4.394, 9.782], [1.189, 8.236, 8.826], [8.892, 8.197, 18.772], [10.07, 7.111, 11.435], [4.324, 8.415, 11.573], [7.139, 3.821, 8.193], [2.881, 8.767, 15.606], [9.204, 5.132, 5.23], [0.17, 2.707, 10.176], [6.347, 9.361, 5.568], [3.873, 10.435, 5.97], [2.104, 5.024, 9.414], [4.858, 9.796, 10.771], [7.524, 7.031, 5.487], [4.204, 5.868, 17.426], [1.485, 1.758, 9.956], [2.306, 0.413, 6.112], [5.335, 2.831, 12.611], [7.704, 5.474, 5.825], [7.001, 9.549, 8.668], [0.225, 5.644, 5.618], [2.143, 3.384, 5.882], [7.676, 8.526, 6.048], [5.615, 3.677, 7.664], [6.231, 4.824, 5.418], [2.024, 1.841, 5.379], [4.789, 6.696, 9.559], [9.314, 1.839, 10.428], [0.423, 7.21, 5.162], [0.58, 5.734, 7.212], [1.295, 9.807, 5.446], [1.266, 4.502, 5.053], [0.193, 8.676, 5.887], [4.825, 6.826, 11.167], [7.546, 5.368, 11.088], [7.996, 1.51, 9.536], [8.788, 6.352, 10.776], [9.028, 8.069, 14.088], [5.292, 0.183, 12.082], [6.216, 1.611, 12.17], [9.221, 6.879, 23.112], [2.162, 0.014, 19.272], [7.471, 9.631, 24.886], [5.724, 8.342, 24.506], [3.913, 8.205, 20.864], [2.226, 4.359, 22.922], [0.647, 5.388, 16.824], [3.975, 1.949, 24.945], [0.506, 8.296, 20.59], [0.425, 0.425, 17.383], [7.498, 0.203, 21.278], [9.228, 3.1, 24.51], [0.473, 0.515, 23.412], [5.729, 4.35, 22.925], [0.477, 1.949, 24.939], [5.955, 5.492, 19.28], [9.183, 0.204, 19.214], [3.991, 3.072, 21.079], [9.222, 8.343, 24.504], [9.151, 9.451, 20.798], [3.969, 9.633, 24.88], [7.473, 7.191, 24.933], [3.937, 0.203, 21.306], [4.901, 0.523, 15.0], [5.541, 2.994, 19.007], [7.542, 5.554, 21.256], [7.473, 5.76, 23.406], [5.73, 4.064, 20.775], [5.824, 8.018, 19.197], [9.14, 5.545, 19.19], [5.739, 9.458, 20.752], [0.397, 0.398, 21.219], [7.476, 6.891, 19.566], [3.97, 7.193, 24.932], [3.973, 4.388, 24.878], [2.352, 4.342, 20.782], [2.289, 9.308, 20.885], [0.469, 9.634, 24.877], [3.972, 5.762, 23.406], [4.158, 6.741, 19.337], [4.087, 5.568, 21.169], [7.477, 1.947, 24.947], [3.974, 0.515, 23.418], [0.475, 4.39, 24.873], [2.141, 9.652, 17.307], [5.727, 9.601, 22.927], [2.224, 6.881, 23.108], [5.728, 3.097, 24.512], [2.226, 1.629, 23.124], [7.55, 8.201, 21.063], [5.723, 6.875, 23.116], [0.561, 2.628, 14.14], [2.221, 9.605, 22.922], [9.226, 4.354, 22.923], [2.226, 3.101, 24.508], [5.726, 1.626, 23.131], [9.35, 9.579, 17.217], [7.483, 2.996, 20.809], [9.224, 1.629, 23.126], [7.475, 0.512, 23.419], [0.452, 5.101, 21.261], [2.644, 5.623, 14.677], [9.68, 6.663, 14.651], [2.222, 8.345, 24.501], [1.855, 2.751, 19.617], [7.704, 5.676, 14.8], [0.472, 5.764, 23.4], [7.478, 4.387, 24.881], [9.217, 9.604, 22.926], [0.456, 1.312, 19.336], [9.106, 4.235, 20.796], [0.474, 7.194, 24.928], [2.317, 0.627, 13.345], [5.213, 2.634, 16.305], [2.896, 8.12, 18.372], [2.527, 6.649, 16.506], [3.314, 0.916, 17.126], [2.596, 3.327, 12.678], [8.96, 4.001, 14.939], [5.869, 4.471, 17.282], [7.904, 4.587, 12.474], [0.585, 5.035, 14.605], [4.29, 4.382, 13.751], [0.594, 8.279, 17.26], [5.905, 4.943, 15.023], [7.722, 5.708, 16.822], [3.912, 1.561, 19.484], [5.702, 0.282, 19.3], [7.389, 1.595, 19.068], [0.537, 6.131, 12.307], [9.283, 4.29, 17.359], [7.04, 1.573, 15.604], [3.738, 9.655, 13.826], [3.844, 5.87, 11.999], [9.587, 8.269, 12.517], [3.057, 2.537, 14.986], [9.17, 2.87, 12.967], [9.668, 2.922, 19.255], [7.66, 2.914, 17.268], [7.713, 0.197, 17.009], [0.41, 6.884, 18.935], [1.984, 4.93, 11.436]]}, "structure_after_r2SCAN": {"cell_angstrom": [10.5, 10.5, 30.0], "elements": "O O Si O Si O O O O O Si Si O O O O O O O Si O O Si O O O O O Si O O O O Si O Si O Si O O Si O O O Si O O O Si O Si Si Si Si Si O O O O O O O O O Si Si Si Si O Si O Si O O O Hf O O O O O O O Hf Hf O O O O O Hf Hf O O O O O O Hf Hf O O Hf O Hf O O Hf Hf O Hf Hf O O Hf O Hf O O Hf O O O O O O Hf O Hf O O Hf O O O Hf O Hf Hf O O Hf Hf O O O O Lu O O O Lu O Eu Eu O O O Eu O Lu O Lu Eu Eu O O O Eu O O O Lu Lu", "tags": "111011001000011111000100110010101011101010011011010000000011000001111111212212121112222111212211112111111221122112221222212122221122111211222112111111111111111111111111111111", "positions_angstrom": [[9.443, 9.16, 15.048], [10.287, 3.822, 9.031], [2.226, 0.457, 9.292], [2.556, 7.418, 8.523], [4.167, 1.428, 15.718], [7.575, 7.477, 14.037], [2.048, 0.667, 7.696], [3.734, 3.728, 5.762], [1.427, 9.62, 9.636], [0.396, 8.59, 7.478], [4.088, 7.032, 8.172], [5.14, 9.681, 6.643], [4.251, 5.845, 7.085], [7.54, 1.207, 13.109], [3.75, 0.075, 9.861], [6.417, 6.383, 11.449], [0.344, 7.449, 9.957], [0.311, 3.524, 11.518], [7.866, 5.01, 7.373], [4.957, 4.532, 6.447], [5.914, 10.472, 7.845], [8.258, 10.451, 9.087], [1.022, 4.642, 8.336], [4.654, 8.32, 7.383], [6.784, 1.583, 10.538], [6.136, 9.099, 9.946], [7.579, 8.41, 7.674], [7.849, 2.363, 8.113], [2.109, 1.978, 13.557], [9.134, 9.117, 5.601], [2.43, 5.618, 19.121], [1.551, 3.405, 7.424], [7.222, 4.361, 9.782], [1.189, 8.236, 8.826], [9.083, 8.004, 18.616], [10.165, 7.029, 11.384], [4.328, 8.31, 11.478], [7.139, 3.821, 8.193], [2.976, 8.532, 15.51], [9.204, 5.132, 5.23], [0.187, 2.718, 10.149], [6.347, 9.361, 5.568], [3.873, 10.435, 5.97], [2.122, 5.015, 9.394], [4.848, 9.712, 10.708], [7.524, 7.031, 5.487], [4.383, 5.672, 17.261], [1.503, 1.764, 9.944], [2.306, 0.413, 6.112], [5.412, 2.665, 12.582], [7.704, 5.474, 5.825], [7.001, 9.549, 8.668], [0.225, 5.644, 5.618], [2.143, 3.384, 5.882], [7.676, 8.526, 6.048], [5.615, 3.677, 7.664], [6.231, 4.824, 5.418], [2.024, 1.841, 5.379], [4.827, 6.627, 9.513], [9.337, 1.837, 10.397], [0.423, 7.21, 5.162], [0.58, 5.734, 7.212], [1.295, 9.807, 5.446], [1.266, 4.502, 5.053], [0.193, 8.676, 5.887], [4.9, 6.744, 11.116], [7.6, 5.312, 11.091], [8.022, 1.488, 9.506], [8.905, 6.198, 10.788], [9.137, 7.973, 13.997], [5.328, 0.054, 12.009], [6.263, 1.444, 12.106], [9.425, 6.689, 22.871], [2.31, -0.17, 19.091], [7.676, 9.442, 24.644], [5.928, 8.153, 24.264], [4.132, 8.011, 20.684], [2.43, 4.169, 22.681], [0.772, 5.199, 16.689], [4.179, 1.759, 24.703], [0.702, 8.127, 20.4], [0.599, 0.252, 17.198], [7.704, 0.022, 21.05], [9.432, 2.91, 24.269], [0.677, 0.325, 23.17], [5.933, 4.161, 22.684], [0.681, 1.759, 24.698], [6.14, 5.313, 19.09], [9.401, 0.007, 19.029], [4.175, 2.929, 20.855], [9.426, 8.154, 24.263], [9.342, 9.256, 20.593], [4.173, 9.443, 24.638], [7.677, 7.001, 24.691], [4.132, 0.0, 21.082], [4.997, 0.319, 14.844], [5.781, 2.809, 18.815], [7.742, 5.373, 21.04], [7.677, 5.57, 23.164], [5.922, 3.891, 20.566], [6.022, 7.83, 18.999], [9.319, 5.35, 19.006], [5.942, 9.26, 20.54], [0.586, 0.237, 21.016], [7.658, 6.699, 19.354], [4.174, 7.003, 24.69], [4.177, 4.198, 24.636], [2.538, 4.185, 20.552], [2.508, 9.1, 20.667], [0.673, 9.444, 24.635], [4.176, 5.572, 23.164], [4.364, 6.572, 19.148], [4.27, 5.396, 20.944], [7.681, 1.757, 24.705], [4.178, 0.325, 23.176], [0.679, 4.2, 24.632], [2.29, 9.459, 17.171], [5.931, 9.412, 22.686], [2.428, 6.692, 22.866], [5.932, 2.907, 24.271], [2.43, 1.439, 22.882], [7.745, 8.012, 20.851], [5.927, 6.685, 22.874], [0.612, 2.376, 14.025], [2.425, 9.415, 22.68], [9.43, 4.164, 22.681], [2.43, 2.911, 24.267], [5.93, 1.436, 22.889], [9.542, 9.404, 17.103], [7.672, 2.83, 20.616], [9.428, 1.44, 22.885], [7.679, 0.322, 23.177], [0.642, 4.952, 21.012], [2.789, 5.528, 14.612], [9.8, 6.557, 14.518], [2.426, 8.155, 24.26], [2.003, 2.596, 19.43], [7.856, 5.575, 14.734], [0.676, 5.574, 23.159], [7.682, 4.198, 24.639], [9.421, 9.415, 22.684], [0.644, 1.13, 19.148], [9.288, 4.05, 20.592], [0.678, 7.004, 24.686], [2.394, 0.443, 13.168], [5.296, 2.498, 16.096], [3.133, 7.977, 18.222], [2.653, 6.456, 16.462], [3.445, 0.712, 16.951], [2.623, 3.197, 12.6], [9.089, 3.898, 14.864], [6.054, 4.282, 17.14], [7.9, 4.522, 12.483], [0.725, 4.878, 14.451], [4.41, 4.219, 13.766], [0.766, 8.084, 17.181], [6.087, 4.834, 14.962], [7.891, 5.552, 16.738], [4.098, 1.384, 19.255], [5.922, 0.084, 19.105], [7.594, 1.39, 18.932], [0.738, 6.131, 12.211], [9.42, 4.09, 17.201], [7.167, 1.281, 15.49], [3.772, 9.382, 13.695], [3.963, 5.752, 11.947], [9.664, 8.2, 12.428], [3.109, 2.322, 14.853], [9.206, 2.716, 12.9], [9.832, 2.725, 19.065], [7.813, 2.711, 17.098], [7.854, -0.054, 16.962], [0.55, 6.671, 18.827], [2.113, 4.836, 11.396]]}, "run_times": ["melt and quench of 2 cells with the learned potential PET-MAD, 64 runs (174 atoms): 2,977 to 5,186 s each on 4 vCPUs (AMD EPYC, Intel Xeon).", "r²SCAN relaxation in VASP, 128 runs (174 atoms): 2,202 to 7,858 s each on 16 vCPUs (AMD EPYC, Intel Xeon).", "HSE06 single point in VASP, 4 runs (174 atoms): 1,638 to 2,605 s each on 16 vCPUs (AMD EPYC, Intel Xeon)."]}